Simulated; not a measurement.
{"step": "HI* → H* + I*", "covered_by": "I*, 14 in the cell, or 8.8 a nm²", "face": "MnP-type RhSi(011)", "about": "Part of a network of reactions for the thermal atomic layer deposition of RhSi on itself. The slab was cut from the crystal at rev-vdW-DF2's lattice (a = 5.570, b = 3.107, c = 6.393 Å), and is 7.0 Å thick, with its lowest 50% of atoms held and Si outermost. In rev-vdW-DF2 it had the lowest surface energy of 38 endings of 9 low-index faces that aren't polar, each in its smallest cell, at chemical potentials midway between those of the film's equilibria with its two neighbouring solids. In rev-vdW-DF2's tests of this slab with Cl, CO and an adatom, a finer k-mesh than the energies' moved an energy of adsorption by up to 0.02 eV (1.2%), and more held layers by 0.05 eV (3.8%), where the percentages are of those energies' mean size. The film is taken to be this form of the crystal, though it may grow in another, or be amorphous.", "method": "Plane-wave PAW DFT in our DFT code. rev-vdW-DF2 made the structures and vibrations, from starts that learned potentials proposed, and r²SCAN+rVV10, optB88-vdW and RPBE are single points on those structures. optB88-vdW is close kin to rev-vdW-DF2, so their agreement shows little. RPBE has no dispersion, so it binds large fragments too weakly, to the slab and to each other. A star marks what is adsorbed. Energies are electronic, with no zero-point energy unless they say so. PET-MAD ran with D3 dispersion. The slab is Rh48Si48, with its lowest 48 atoms held, in a cell of 1.58 nm² by 25 Å, with a dipole correction. Its k-mesh is 2×2 shifted for structures and 2×2 shifted for energies, which are extrapolated from a Gaussian smearing of 0.2 eV. Each energy had a search for lower electronic states. rev-vdW-DF2's also tested for a magnet, and the other methods have spin only where it found one. In a bond or a structure the slab's atoms are marked (s) and the layer's (l), and z is from the slab's highest atom under the layer alone. Atoms count as bonded within 1.22 times the sum of their covalent radii plus 0.1 Å, and hollows of different stacking aren't told apart. Wavenumbers are with the slab held still, so by the reduced mass the stretch of a bond to one of its atoms is too low, by up to about half where that atom is much the lighter. The layer is held still too, so the stretch of a heavy atom's bond to one of its light atoms can be several times too low. The layer's copies are spectators, and whatever the equation names is added to them. Every structure has that same count, which stay whole on the slab but are arranged anew, and its energy is taken against the layer alone, as its own search arranged it, which needn't be the lowest way. What is added can squeeze the spectators into the rest of a small cell, which can cost more than on a wide face at this coverage. Only a metal atom that is added, bare or in a complex, may bond to spectators, and not if one of its ligands is their like. Any other bond to one counts as another species, and so as another step. Whether such a layer would form, or last at a process's temperature, isn't tested here. Each reactant and product is at its lowest found, in a cell of its own with the whole layer.", "the_layer_alone_in_rev-vdW-DF2": {"copies_by_their_bonds": {"I to 1 Si": 7, "I to 2 Rh": 5, "I to 2 Rh and 1 Si": 2}}, "search": "The learned potential PET-MAD began 18 scans and 40 guesses with the bonds half made, tried tops in 96 further arrangements of the spectators, and refined the lowest. DFT tried 2 of its lowest paths, and a lower one may exist. Moves between sites, of the spectators too, are taken to be faster than the step.", "known_errors": ["Against 15 barriers of small molecules on Ru, Rh, Ir and NiAl, derived from measurements (three are those of functionals that match molecular beams, one of them RPBE), the mean absolute error was 0.41 eV (46% of the mean size) in rev-vdW-DF2, 0.50 (55%) in r²SCAN+rVV10, 0.35 (39%) in optB88-vdW and 0.16 (18%) in RPBE. On average rev-vdW-DF2 put the 7 from the gas 0.56 eV (77%) too low, the 5 splittings on the surface 0.29 eV (31%) too low and the 3 recombinations 0.28 eV (22%) too high. In rev-vdW-DF2, 29 differences between them of over 0.2 eV (0.87 on average) were 58% off, and 86% had the right sign. So rev-vdW-DF2 missed our pass mark (0.2 eV and 25%, with differences under 50% off and 85% right in sign). RPBE met it. Trends between faces are barely tested. No measured case had a halogen, a precursor or a large ligand, or was on Mo or a silicide.", "That check is of clean faces. Among spectators only two values were checked, water's binding among O on Ru and CO's barrier to burning among O on Rh (with 0.44 of a layer, against the measured 0.5), and the mean absolute error was 0.18 eV (20% of the mean size) in rev-vdW-DF2, 0.33 (37%) in r²SCAN+rVV10, 0.18 (21%) in optB88-vdW and 0.27 (30%) in RPBE. These are too few for a pass.", "A lower arrangement may exist. A fragment that is no step's reactant has seldom had such a start.", "Of 161 random states and tops on covered faces, a search twice as long from another seed found one lower by over 0.1 eV for 29 (18%), by 1.12 eV at most, and only a higher one for 25. It found one for 1 of the 2 that had none.", "In 14 random cases with no spin in the narrower cells, VASP's r²SCAN+rVV10 gave the saddles' heights over their two ends within 0.008 eV of this program's on average (1.0% of their mean size), and 0.04 eV at worst."], "outcome": "The top is a saddle that was converged on DFT's forces, with a negative curvature along its mode. DFT relaxations from its two sides gave the structures before and after it. Those could stop at 0.05 eV/Å, so either may be a shelf and no true minimum.", "top_above_the_reactants_eV": {"covered": {"r²SCAN+rVV10": 1.24, "optB88-vdW": 1.08, "RPBE": 1.46}, "clean": {"optB88-vdW": 0.18, "RPBE": 0.0}}, "top_above_the_free_molecule_eV": {"covered": {"r²SCAN+rVV10": 0.9, "optB88-vdW": 0.7, "RPBE": 1.56, "signs": "agree"}, "clean": {"r²SCAN+rVV10": -0.32, "optB88-vdW": -0.32, "RPBE": 0.07}}, "top_above_the_products_eV": {"covered": {"optB88-vdW": 0.87, "RPBE": 0.6}, "clean": {"r²SCAN+rVV10": 1.56, "optB88-vdW": 1.46, "RPBE": 1.17}}, "reaction_energy_eV": {"covered": {"rev-vdW-DF2": 0.01, "r²SCAN+rVV10": 0.24, "optB88-vdW": 0.21, "RPBE": 0.86, "range": "0.85 eV, 258% of their mean size (0.23 eV without RPBE)", "signs": "too near zero to tell"}, "clean": {"rev-vdW-DF2": -1.26, "r²SCAN+rVV10": -1.37, "optB88-vdW": -1.28, "RPBE": -1.17}}, "rates": {"about": "By transition-state theory, at kT/h over the highest in free energy of the top and the two sides, with no tunnelling, diffusion or count of equivalent paths. Where two fragments meet, a constant is per site, and is to be multiplied by both coverages. The adsorbate's atoms vibrate harmonically on a rigid slab, with imaginary modes and those under 50 cm⁻¹ raised to that, which understates the entropy of what is loosely bound. They leave out the layer's own vibrations and the entropy of its arrangements.", "°C": [200, 300, 400], "forward": {"rev-vdW-DF2_zero_point_change_to_the_top_eV": -0.05, "rev-vdW-DF2_prefactor_over_the_top_at_300_°C_per_s": "5.1e+11", "log10_rate_constant_per_s": {"rev-vdW-DF2": [1.5, 3.3, 4.5], "r²SCAN+rVV10": [-1.0, 1.2, 2.8], "optB88-vdW": [0.8, 2.7, 4.0], "RPBE": [-3.3, -0.7, 1.2], "range": [4.8, 4.0, 3.3], "range_without_RPBE": [2.5, 2.1, 1.7]}}, "backward": {"rev-vdW-DF2_zero_point_change_to_the_top_eV": -0.07, "rev-vdW-DF2_prefactor_over_the_top_at_300_°C_per_s": "4.8e+12", "log10_rate_constant_per_s": {"rev-vdW-DF2": [2.7, 4.5, 5.7], "r²SCAN+rVV10": [2.7, 4.5, 5.7], "optB88-vdW": [4.1, 5.6, 6.7], "RPBE": [6.9, 8.0, 8.7], "range": [4.2, 3.5, 3.0], "range_without_RPBE": [1.4, 1.1, 1.0]}}, "from_the_gas": {"about": "Of an ideal gas that is trapped at every collision, and then either leaves or takes this step, on 15 sites a nm². It assumes a free way to where the path begins, which may be a ready hole in the layer, so the real chance may be orders of magnitude lower.", "collisions_per_site_and_s_at_10_Pa": [7100.0, 6500.0, 6000.0], "log10_chance_per_collision_if_the_way_in_is_free": {"rev-vdW-DF2": [-10.1, -8.8, -7.9], "r²SCAN+rVV10": [-12.3, -10.6, -9.4], "optB88-vdW": [-10.2, -8.8, -7.9], "RPBE": [-19.4, -16.5, -14.4], "range": [9.3, 7.7, 6.5], "range_without_RPBE": [2.2, 1.8, 1.5]}}}, "in_rev-vdW-DF2": {"apart": {"HI*": "it lies clear of the slab", "H*": "H to 2 Rh", "I*": "I to 1 Si"}, "along_the_path": {"before": {"eV_against_the_top_on_the_structures_mesh": -0.48, "parting_I1–H2_Å": 1.65, "bonded": "it lies clear of the slab"}, "top": {"eV_against_the_top_on_the_structures_mesh": 0.0, "parting_I1–H2_Å": 1.79, "bonded": "no bond to the slab"}, "after": {"eV_against_the_top_on_the_structures_mesh": -0.38, "parting_I1–H2_Å": 3.19, "bonded": "H to 1 Si"}}, "at_the_top": {"bonds_to_the_slab_Å": "none, and the nearest contact is 2.02 Å", "own_bonds_Å": {"I1–H2": 1.79}, "bader_charge_e": -0.13, "bader_charges_e": {"I1": -0.05, "H2": -0.07}, "work_function_eV": {"the_layer_alone": 5.01, "with_it": 5.02}, "wavenumbers_cm-1": "119i 32 76 533 562 612", "to_the_nearest_spectators_Å": ["I1–I(l) 3.56", "I1–I(l) 3.67", "I1–I(l) 3.79"], "structure_Å": "I1 0.00 0.00 3.62; H2 0.35 -0.09 1.87; I(l) 2.16 2.60 2.50; I(l) -1.70 -3.07 2.55; I(l) -3.01 -0.16 1.32"}}, "notes": ["HI* is bound differently on the clean face (I to 1 Rh), so the two faces' values are of unlike states.", "On the clean face, the saddle's mode hardly changes the reacting I–H distance, so it's mainly another motion, such as a turn, a slide or an approach to the slab.", "In RPBE the reactant lies above the free molecule at this structure, so barriers and rates from that state mean little there."], "doubts": ["Some of these results are doubtful; see the notes after them."], "notes_on_the_results": {"doubts": ["In rev-vdW-DF2 1 of 6 starts of HI* on the clean face didn't stay as they were. The lowest of those became H* + I*, 1.20 eV below the given state, which may be short-lived.", "Past the top one product has yet to bond to the surface. DFT didn't follow the rest of the way, so the barrier may be too low."]}, "run_times": ["a search for a fragment's layers with the learned potential PET-MAD (116 atoms): 2,621 s on 16 vCPUs (AMD EPYC).", "anneals by molecular dynamics, and relaxations with a learned potential, and not DFT (110 atoms): 103 s on one shared H100.", "relaxations with a learned potential, and not DFT (110 atoms): 1 s on one shared H100.", "rev-vdW-DF2 relaxation of a slab in our DFT code, 5 runs (110 atoms): 75 to 273 s each on 16 vCPUs (AMD EPYC).", "rev-vdW-DF2 single point on a slab in our DFT code, with a search for lower electronic states, 4 runs (110 to 112 atoms): 77 to 429 s each on 16 vCPUs (AMD EPYC, Intel Xeon).", "a search for a fragment's poses with the learned potential PET-MAD (98 atoms): 139 s on 16 vCPUs (AMD EPYC).", "a search for a step's saddles with the learned potential PET-MAD, 2 runs (98 to 112 atoms): 878 to 1,420 s each on 16 vCPUs (AMD EPYC).", "a search for a fragment's poses among spectators with the learned potential PET-MAD (112 atoms): 507 s on 16 vCPUs (Intel Xeon).", "rev-vdW-DF2 search for a saddle and its ends in our DFT code, with the learned potential PET-MAD choosing the steps (112 atoms): 2,075 s on 16 vCPUs (AMD EPYC).", "r²SCAN+rVV10 single point on a slab in our DFT code, with a search for lower electronic states, 2 runs (110 to 112 atoms): 241 to 396 s each on 16 vCPUs (Intel Xeon).", "optB88-vdW single point on a slab in our DFT code, with a search for lower electronic states, 2 runs (110 to 112 atoms): 42 to 82 s each on 16 vCPUs (AMD EPYC, Intel Xeon).", "RPBE single point on a slab in our DFT code, with a search for lower electronic states, 2 runs (110 to 112 atoms): 47 to 57 s each on 16 vCPUs (Intel Xeon).", "rev-vdW-DF2 force constants of an adsorbate by finite differences in our DFT code (112 atoms): 591 s on 16 vCPUs (Intel Xeon)."]}